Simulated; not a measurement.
{"formula": "Mg14CoAlO16", "space_group": "P4/mmm", "property": "effective masses", "method": {"name": "r²SCAN+U without spin–orbit coupling or phonons, as the bare bands' conductivity masses, averaged over each edge's carriers at 300 K", "program": "The DFT code and BoltzTraP2 26.3.1"}, "notes": ["A carrier's mass is the harmonic mean over directions.", "The distance to the next band is the least at one k-point, among the states within 0.1 eV of the edge.", "The moments are held in their order, which a real crystal may have lost at 300 K. Another order, even of nearly the same energy, can halve or double a heavy mass.", "Values are capped at 50 mₑ. A heavier mass is only rough, and the interpolation's noise can make it far too light.", "The calculated cell is nearly 32 copies of a smaller one. That folds the bands, so the next band can be the same one, brought from another wavevector.", "These masses can depend strongly on the U, and with the same U two codes differed by a quarter in one of our tests. Real carriers in such a crystal may hop as small polarons, which are left out.", "The remaining notes are on the crystal's structure and ground state.", "In our tests on oxides, the gap in r²SCAN with a U missed measured ones by 0.5 eV on average, and was about as often too wide as too narrow.", "r²SCAN+U can choose the wrong magnetic order, or give one to a crystal that really has none."], "caution": "Some of these results are doubtful; see the notes after them.", "values": {"electron_mass_mₑ": 0.37, "electron_masses_by_direction_mₑ": {"in the ab plane": 0.37, "along c": 0.36}, "electron_density_of_states_mass_mₑ": 0.36, "effective_density_of_conduction_states_at_300_K_per_cm3": 5.5e+18, "distance_to_the_next_conduction_band_of_its_spin_eV": 2.6, "hole_mass_mₑ": 7.3, "hole_masses_by_direction_mₑ": {"in the ab plane": "over 50", "along c": 2.5}, "hole_density_of_states_mass_mₑ": 14, "effective_density_of_valence_states_at_300_K_per_cm3": 1.4e+21, "distance_to_the_next_valence_band_of_its_spin_eV": 0.0}, "structure": {"cell": {"a": 8.41, "c": 4.195}, "sites": [["Mg", "2e", 0, 0.5, 0.5], ["Mg", "4k", 0.2445, 0.2445, 0.5], ["Mg", "4l", 0.2441, 0, 0], ["Mg", "4n", 0.2478, 0.5, 0], ["Co", "1b", 0, 0, 0.5], ["Al", "1d", 0.5, 0.5, 0.5], ["O", "1a", 0, 0, 0], ["O", "1c", 0.5, 0.5, 0], ["O", "2f", 0, 0.5, 0], ["O", "4j", 0.2511, 0.2511, 0], ["O", "4m", 0.267, 0, 0.5], ["O", "4o", 0.2711, 0.5, 0.5]], "relaxed_in": "r²SCAN+U (U = 2.3 eV on Co)", "starting_structure": "a calculated one from the Materials Project"}, "ground_state": {"method": "r²SCAN+U", "program": "dft", "energy_above_hull_meV_per_atom": 75, "magnetic_order": "antiferromagnetic"}, "notes_on_the_results": {"notes": ["Holes: 120 mₑ in the ab plane and 2.52 along c, with a harmonic mean of 7.26. Their density-of-states mass, with all bands and valleys, is 14.4 mₑ. Two bands of one spin meet at the edge, to within 5 meV.", "The remaining notes are on the crystal's structure and ground state.", "The lowest calculated mixture of competing phases rests on the fitted energy of Co, with which that metal's compounds are usually off by 0.1 eV for each of its atoms, and seldom by over 0.3. Alloys and other metal-rich compounds of Co are left out in r²SCAN+U, and one of them might lower the mixture."], "on_the_method": {"known_error": "We have no test on magnets or on bands as narrow as its holes', whose masses depend strongly on the functional and the U, and whose real carriers often hop as small polarons."}}, "run_times": {"this_property": ["r²SCAN+U single point with band energies, 7 runs (64 atoms, 96 k-points, spin-polarised): from 27 s (bands at 1 k-point) to 8.4 min (bands at 320 k-points) on 16 vCPUs (Intel Xeon), summing to 24 min.", "BoltzTraP2, band interpolation and Boltzmann transport (64 atoms, 8 bands, 144 irreducible k-points): 4 s on 4 vCPUs (Intel Xeon).", "Together these used 6.4 vCPU-hours."]}}